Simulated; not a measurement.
{"formula": "(PCl4)(Cl3)", "space_group": "P-42_1m", "property": "band gap", "method": {"name": "HSE06, without phonons or spin–orbit coupling, but for the values that name the coupling", "program": "dft", "known_error": ""}, "notes": ["The remaining notes are on the crystal's structure and ground state.", "DFT overbinds the Cl₃⁻ ion. In our test of the free ion, Cl⁻ and Cl₂ bind by 1.07 eV in CCSD(T), but by 1.50 in r²SCAN and 1.29 in HSE06. So a crystal that holds it can seem more stable than it is, by about that difference for each ion. In our tests on three salts of Br₃⁻ and I₃⁻, which are measured from the solid halogens, r²SCAN and HSE06 differed by under 0.1 eV, against 0.6 to 0.7 for those of F₃⁻."], "caution": "The crystal's structure or ground state is in some doubt; see the notes after the results.", "structure": {"cell": {"a": 9.095, "c": 5.62}, "sites": [["P", "2a", 0, 0, 0], ["Cl", "2c", 0, 0.5, 0.3371], ["Cl", "4e", 0.1788, 0.6788, 0.3383], ["Cl", "8f", 0.076, 0.8461, 0.7902]], "relaxed_in": "r²SCAN+rVV10", "starting_structure": "a calculated one, made by putting other elements into a structure from the Materials Project or the Crystallography Open Database and relaxing it with the learned potential PET-OMat"}, "values": {"band_gap_eV": 3.87, "gap_type": "indirect", "valence_top_at": "Γ", "conduction_bottom_at": "Z", "least_direct_gap_eV": 3.92, "least_direct_gap_at": "Z", "band_gap_with_spin_orbit_eV": 3.84}, "ground_state": {"method": "r²SCAN+rVV10", "program": "dft", "energy_above_hull_meV_per_atom": 0, "band_gap_eV": 2.9, "magnetic_order": "none"}, "notes_on_the_results": {"notes": ["The gap with spin–orbit coupling is HSE06's, less the 0.03 eV that the coupling takes from the gap in r²SCAN on this structure.", "The remaining notes are on the crystal's structure and ground state.", "The crystal's relaxation moved far from the starting structure."]}, "run_times": {"this_property": ["HSE06 single point with band energies (16 atoms, 36 k-points, bands at 4 k-points): 30 s on 16 vCPUs (Intel Xeon).", "r²SCAN single point, 2 runs (16 atoms): 16 s (24 k-points) and 26 s (80 k-points) on 4 vCPUs (Intel Xeon).", "r²SCAN single point with band energies, 3 runs (16 atoms, 24 k-points): from 21 s (bands at 11 k-points) to 31 s (bands at 25 k-points) on 4 vCPUs (Intel Xeon), summing to 82 s.", "r²SCAN+SOC single point with band energies (16 atoms, 24 k-points, with a search for the band edges over many further k-points): 65 s on 16 vCPUs (Intel Xeon).", "Together these used 34 vCPU-minutes.", "Of these, the runs added for a study of the band edges with spin–orbit coupling (methods run: r²SCAN, r²SCAN+SOC) used 26 vCPU-minutes.", "A calculation may also rest on runs that weren't added for it."]}}